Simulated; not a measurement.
{"fragment": "SiCl2F2", "formula": "SiCl2F2", "face": "NiSi₂(111)", "about": "Part of a network of reactions for the thermal atomic layer deposition of NiSi2 on itself. The slab was cut from the crystal at rev-vdW-DF2's lattice (a = 5.437 Å), and is 10.9 Å thick, with its lowest 50% of atoms held and Si outermost. In rev-vdW-DF2 it had the lowest surface energy of 18 endings of 9 low-index faces that aren't polar, each in its smallest cell, at chemical potentials midway between those of the film's equilibria with its two neighbouring solids. In rev-vdW-DF2's tests of this slab with Cl, CO and an adatom, a finer k-mesh than the energies' moved an energy of adsorption by up to 0.02 eV (2.5%), a wider cell (where the site was the same) by 0.009 eV (1.1%), and more held layers by 0.01 eV (1.2%), where the percentages are of those energies' mean size.", "method": "Plane-wave PAW DFT. rev-vdW-DF2 made the structures and vibrations, from starts that learned potentials proposed, and r²SCAN+rVV10, optB88-vdW and RPBE are single points on those structures. optB88-vdW is close kin to rev-vdW-DF2, so their agreement shows little, and RPBE has no dispersion, so it binds large fragments too weakly. A star marks what is adsorbed. Each fragment is alone in its cell on a clean face, where a film that grows is crowded and rough. Energies are electronic, with no zero-point energy unless they say so. The slab is Ni36Si72, with its lowest 54 atoms held, in a cell of 1.15 nm² by 30 Å, with a dipole correction. Its k-mesh is 2×2 shifted for structures and 3×3 shifted for energies, which are extrapolated from a Gaussian smearing of 0.2 eV. Each energy had a search for lower electronic states. rev-vdW-DF2's also tested for a magnet, and the other methods have spin only where it found one. Free molecules and solids were relaxed in rev-vdW-DF2 too, in cells and meshes of their own, and each method has one cutoff for them and the slab. Atoms count as bonded within 1.22 times the sum of their covalent radii plus 0.1 Å, and hollows of different stacking aren't told apart. Wavenumbers are with the slab held still, so by the reduced mass the stretch of a bond to one of its atoms is too low, by up to about half where that atom is much the lighter.", "search": "The learned potential PET-MAD relaxed 112 starts, which were made by bringing the free molecule down onto the face, so a form that lies behind a barrier isn't among them. It then tried 96 changes to the lowest. Another learned potential relaxed 144 more starts. DFT relaxed 5 of the proposed structures.", "known_errors": ["Against 9 binding energies of H, O and small molecules on Ru, Rh and Ir, derived from measurements, the mean absolute error was 0.33 eV (29% of the mean size) in rev-vdW-DF2, 0.49 (43%) in r²SCAN+rVV10, 0.33 (29%) in optB88-vdW and 0.29 (25%) in RPBE. In rev-vdW-DF2, all of them were too strong. RPBE's error is mostly that of NH₃ and two alkanes, which it binds too weakly or not at all. In rev-vdW-DF2, 7 differences between them of over 0.2 eV (0.61 on average) were 25% off, and 100% had the right sign. So rev-vdW-DF2 missed our pass mark (0.2 eV and 25%, with differences under 50% off and 85% right in sign). Trends between faces are barely tested. No measured case had a halogen, a precursor or a large ligand, or was on Mo or a compound.", "A random 75 early fragments were searched again, about three times as hard and from another seed. In rev-vdW-DF2 that found a state over 0.1 eV lower (3% of a mean formation energy) in 6 of them, by at most 0.8 eV. The larger ones among them had had about 50 to 65 starts on PET-MAD, where later ones have 112."], "adsorption_energy_eV": {"reaction": "SiCl2F2(g) → SiCl2F2*", "rev-vdW-DF2": -0.32, "r²SCAN+rVV10": -0.35, "optB88-vdW": -0.42, "RPBE": 0.17, "range": "0.59 eV, 187% of their mean size (0.10 eV without RPBE)", "signs": "differ, but only by RPBE's"}, "formation_energy_eV": {"reaction": "2 HF(g) + SiH4(g) + 2 HCl(g) → SiCl2F2* + 4 H2(g)", "rev-vdW-DF2": -4.45, "r²SCAN+rVV10": -4.76, "optB88-vdW": -4.71, "RPBE": -3.51, "range": "1.25 eV, 29% of their mean size (0.31 eV without RPBE)", "signs": "agree"}, "desorption": {"about": "Whole, by detailed balance with an ideal gas, assuming that every collision sticks with no barrier, on 15 sites a nm². It may react sooner. The adsorbate's atoms vibrate harmonically on a rigid slab, with imaginary modes and those under 50 cm⁻¹ raised to that, which understates the entropy of what is loosely bound.", "°C": [200, 300, 400], "rev-vdW-DF2_zero_point_change_on_adsorbing_eV": 0.02, "free_energy_of_adsorption_at_10_Pa_eV": {"rev-vdW-DF2": [0.88, 1.12, 1.35], "r²SCAN+rVV10": [0.86, 1.09, 1.32], "optB88-vdW": [0.78, 1.02, 1.25]}, "log10_rate_constant_per_s": {"rev-vdW-DF2": [13.2, 13.6, 13.9], "r²SCAN+rVV10": [13.0, 13.4, 13.7], "optB88-vdW": [12.2, 12.8, 13.1], "range": [1.0, 0.8, 0.8]}, "unbound_at_this_structure_or_too_weakly_bound_for_a_rate_in": ["RPBE"]}, "in_rev-vdW-DF2": {"bonded": "no bond to the slab", "bonds_to_the_slab_Å": "none, and the nearest contact is 3.67 Å", "own_bonds_Å": {"F1–Si2": 1.58, "Si2–F3": 1.58, "Si2–Cl4": 2.02, "Si2–Cl5": 2.02}, "bader_charge_e": -0.05, "bader_charges_e": {"F1": -0.85, "Si2": 3.11, "F3": -0.83, "Cl4": -0.74, "Cl5": -0.74}, "work_function_eV": {"clean": 4.74, "with_it": 4.78}, "largest_move_of_a_slab_atom_Å": 0.01, "wavenumbers_cm-1": "9 13 21 34 38 41 164 195 257 293 305 489 619 867 943", "poses_and_their_eV_above_it_on_the_structures_mesh": [["no bond to the slab", 0.0], ["no bond to the slab", 0.05]], "structure_Å": "F1 0.00 0.00 3.11; Si2 1.24 -0.72 3.80; F3 1.05 -0.61 5.36; Cl4 2.94 0.24 3.27; Cl5 1.26 -2.67 3.26"}, "run_times": ["a search for a fragment's poses with the learned potential PET-MAD (113 atoms): 789 s on 16 vCPUs (AMD EPYC).", "relaxations with a learned potential, and not DFT (113 atoms): 14 s on one shared H100.", "rev-vdW-DF2 relaxation of a slab, 6 runs (108 to 113 atoms): 33 to 860 s each on 16 vCPUs (AMD EPYC, Intel Xeon).", "rev-vdW-DF2 single point on a slab, with a search for lower electronic states, 3 runs (108 to 113 atoms): 26 to 492 s each on 16 vCPUs (AMD EPYC).", "r²SCAN+rVV10 single point on a slab, with a search for lower electronic states, 2 runs (108 to 113 atoms): 154 to 178 s each on 16 vCPUs (AMD EPYC).", "optB88-vdW single point on a slab, with a search for lower electronic states, 2 runs (108 to 113 atoms): 47 to 67 s each on 16 vCPUs (AMD EPYC).", "RPBE single point on a slab, with a search for lower electronic states, 2 runs (108 to 113 atoms): 34 to 91 s each on 16 vCPUs (AMD EPYC, Intel Xeon).", "rev-vdW-DF2 force constants of an adsorbate by finite differences in the DFT code (113 atoms): 570 s on 16 vCPUs (AMD EPYC)."]}